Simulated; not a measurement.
{"formula": "Cs2SeO4", "space_group": "Pnma", "property": "elastic stiffness", "method": {"name": "r²SCAN, from the stresses under strains of about 1% with the atoms relaxed, at 0 K", "program": "dft", "known_error": "In our tests of r²SCAN on semiconductors and insulators without moments, the bulk modulus was typically 6% from the measured one (167 crystals), and the shear modulus 4%, mostly too high (57)."}, "notes": ["The constants are the independent ones, in Voigt's notation, with x along a and y in the plane of a and b.", "The first three moduli are a polycrystal's, as Hill's means of Reuss's and Voigt's bounds, and they give the sound speeds and the Debye temperature. The hydrostatic bulk modulus is a single crystal's, in the limit of zero pressure. The minimum conductivity is Cahill's estimate of what vibrations alone would carry in the same solid fully disordered, at high temperature, and isn't the crystal's.", "An elastically stable crystal can still have unstable vibrations.", "The remaining notes are on the crystal's structure and ground state.", "The gap in r²SCAN is typically 20 to 30% too narrow, by our tests."], "caution": "The crystal's structure or ground state is in some doubt; see the notes after the results.", "values": {"bulk_modulus_GPa": 24.5, "shear_modulus_GPa": 11.8, "young_modulus_GPa": 30.5, "poisson_ratio": 0.29, "elastically_stable": true, "elastic_constants_GPa": {"C11": 42.0, "C12": 16.9, "C13": 16.4, "C22": 39.5, "C23": 16.5, "C33": 39.8, "C44": 10.6, "C55": 12.7, "C66": 12.0}, "density_g_per_cm3": 4.44, "hydrostatic_bulk_modulus_GPa": 24.5, "bulk_modulus_bounds_GPa": [24.5, 24.5], "shear_modulus_bounds_GPa": [11.8, 11.8], "universal_anisotropy_index": 0.01, "bulk_over_shear_modulus": 2.08, "young_moduli_along_x_y_z_GPa": [32.1, 29.8, 30.4], "linear_compressibilities_along_x_y_z_per_TPa": [12.7, 14.0, 14.1], "longitudinal_sound_speed_km_per_s": 3.01, "transverse_sound_speed_km_per_s": 1.63, "mean_sound_speed_km_per_s": 1.82, "debye_temperature_K": 194, "minimum_lattice_thermal_conductivity_W_per_m_K": 0.45}, "measured": ["Measured: density 4.4528 g/cm³ (293 K).", "Measured: density 4.45 g/cm³."], "structure": {"cell": {"a": 8.415, "b": 6.436, "c": 11.296}, "sites": [["Cs", "4c", 0.0114, 0.25, 0.2028], ["Cs", "4c", 0.3264, 0.25, 0.9094], ["Se", "4c", 0.2649, 0.25, 0.5808], ["O", "4c", 0.2011, 0.25, 0.4422], ["O", "4c", 0.4605, 0.25, 0.5858], ["O", "8d", 0.1955, 0.0405, 0.6477]], "relaxed_in": "r²SCAN", "starting_structure": "a measured one from the Crystallography Open Database"}, "ground_state": {"method": "r²SCAN", "program": "dft", "energy_above_hull_meV_per_atom": 0, "magnetic_order": "none"}, "notes_on_the_results": {"notes": ["The remaining notes are on the crystal's structure and ground state.", "Learned potentials relaxed some other structures of this formula and put them higher, and DFT didn't calculate them, so one may still be lower."]}, "run_times": {"this_property": ["r²SCAN relaxation in a fixed cell for the elastic constants, 7 runs (28 atoms, 36 k-points): from 26 s (2 steps) to 68 s (5 steps) on 16 vCPUs (Intel Xeon), summing to 5.1 min."]}}